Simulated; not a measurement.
{"formula": "KPr2TaO6", "space_group": "C2/m", "property": "Bader charges", "method": {"name": "r²SCAN, with Bader's analysis of the density", "program": "our DFT code", "known_error": "In our tests on ten compounds of lanthanides with 4f in the core, our DFT code's charge on the lanthanide was 0.03 to 0.08 e higher than VASP's, and no other element's differed by more."}, "notes": ["Sites are numbered by element in the order of the structure's list, and are given only where an element's atoms differ by 0.05 e or more.", "A Bader charge is not an oxidation state: in a salt it's usually smaller, and in an alloy it also counts how the atoms share the space.", "Our own script averages the atoms' charges, and gives any maximum of the density on a bond between two like atoms of a non-metal or metalloid to those atoms.", "The values leave out spin–orbit coupling.", "The remaining notes are on the crystal's structure and ground state.", "Pr is calculated as trivalent, with its 4f electrons held in the core, so their moment and levels are left out. Its PAW file is pslibrary's, regenerated with an added f projector that was set by agreement with VASP.", "Pr's filled 4f level can really lie above the anions' bands, and narrow the gap greatly.", "The gap in r²SCAN is usually too narrow, unless a real 4f level lies inside it.", "The ground state's values with spin–orbit coupling are our DFT code's without it, plus the changes that VASP finds in r²SCAN, since our DFT code can't add it with our PAW files that hold 4f electrons in the core."], "structure": {"cell": {"a": 12.69, "b": 5.763, "c": 8.805, "beta": 105.98}, "sites": [["K", "4i", 0.1147, 0, 0.4798], ["Pr", "4i", 0.1292, 0, 0.928], ["Pr", "4i", 0.4106, 0, 0.7939], ["Ta", "4i", 0.3411, 0, 0.2976], ["O", "4g", 0, 0.2509, 0], ["O", "4i", 0.3238, 0, 0.4982], ["O", "8j", 0.0489, 0.2689, 0.7057], ["O", "8j", 0.2367, 0.2313, 0.1695]], "relaxed_in": "r²SCAN", "starting_structure": "a guess, made by putting other elements into another crystal's structure, and relaxing or resizing it with learned potentials"}, "values": {"mean_charges_e": {"K": 0.84, "Pr": 2.23, "Ta": 2.85, "O": -1.36}, "charges_of_unlike_sites_e": {"O1": -1.4, "O2": -1.28, "O3": -1.34, "O4": -1.4}, "mean_basin_volumes_Å3": {"K": 17.9, "Pr": 17.3, "Ta": 10.6, "O": 15.3}}, "ground_state": {"method": "r²SCAN", "program": "our DFT code", "energy_above_hull_meV_per_atom": 0, "magnetic_order_without_4f_moments": "none"}, "run_times": {"this_property": ["Our DFT code, r²SCAN single point with Bader charges (20 atoms, 162 k-points): 16 s on 16 vCPUs (Intel Xeon)."]}}